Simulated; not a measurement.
{"formula": "Sr6TiO8", "space_group": "Fm-3m", "property": "point defect", "of": {"defect": "Ho on Sr's site"}, "method": {"name": "r²SCAN supercell at one k-point, searched from several starting structures in PBEsol, relaxed in VASP, given its energies by single points in our DFT code, corrected for its size, and set against HSE06's band edges, with the 4f electrons of Ho held in the core, as many as Ho³⁺ has", "program": "VASP 6.6.1 for the supercells' structures, with our DFT code for their energies, our DFT code for the band edges and the permittivity, and pydefect 0.10.1 for the correction", "known_error": "This sort of defect wasn't checked systematically, but donors' levels deeper than 0.1 eV were 0.4 eV from measured ones on average, and anion vacancies' 0.6 eV; any level at which the 4f shell of Ho gains or loses an electron is missing, and so is any charge that needs one; formation energies were 0.5 eV off for Schottky and Frenkel pairs, nearly all in halides, and a like calculation of neutral oxygen vacancies was 0.8 eV off. All those tests but the oxygen vacancies' had VASP's energies for the supercells, and not our DFT code's. The cells weren't relaxed again in our DFT code, which would usually change the energies only slightly. A capture's relaxation and emission peak are more sensitive to that."}, "notes": ["Charges from +1 to −1 were calculated, in a supercell of 60 atoms whose images lie 10.0 Å apart. There, at one mean-value k-point, away from Γ, VASP relaxed ten defect structures with PBEsol, and then, with r²SCAN, the best at each charge that the defect held. A relaxation stops, often at its first step in the second functional, once it is predicted to gain under 4 meV more in the first or 8 meV in the second, and that gain is counted. One that runs out of steps may have up to 50 meV left. The size correction (after Kumagai and Oba) uses a static permittivity of 21.", "Only the nearest neighbours are listed, so longer bonds may be left out. In such a compound of Ti, HSE06's gap may be too wide as well as too narrow, and the levels' depths err with it. The edges' error also passes into the formation energies of charged states, and of those with a shallow or localised carrier.", "The remaining notes are on the crystal's structure and ground state.", "In a wide-gap oxide of Ti, V, Nb, Ta, Mo or W, the gap in r²SCAN is typically 0 to 15% below the measured edge of absorption, by our tests."], "caution": "Some of these results are doubtful; see the notes after them.", "values": {"host_band_gap_eV": 4.75, "stable_charges": [1, 0], "further_charges_may_be_stable": true, "transition_levels": [{"charges": "+1/0", "above_valence_band_eV": 3.63, "below_conduction_band_eV": 1.12, "kind": "electron localised at the defect"}], "formation_energy_with_fermi_level_at_valence_band_top_eV": {"+1": -3.58, "0": 0.05}, "formation_energy_with_fermi_level_in_mid_gap_eV": -1.21, "growth_for_these_energies": {"favours_the_defect": "most", "chemical_potentials_from_elements_at_0_K_eV": {"Ho": -1.38, "Sr": -0.26}, "in_equilibrium_with": ["the phases into which the crystal would decompose, in its place", "solid SrO from the Materials Project", "solid Sr₂TiO₄ from the Materials Project", "solid Ti₃O from the Materials Project", "solid SrHo₂O₄ from the Materials Project"]}, "unpaired_electrons_outside_4f_shells": {"+1": 0, "0": 1}, "capture_of_a_carrier": {"charge_before": 0, "captures": "hole", "zero_phonon_line_eV": 3.63, "relaxation_energy_eV": 1.18, "mean_phonon_energy_meV": 54, "huang_rhys_factor": 22.1, "classical_barrier_to_nonradiative_capture_eV": 1.27, "emission_peak_if_radiative_eV": 2.45, "emission_width_at_300_K_eV": 0.67}}, "structure": {"cell": {"a": 10.024}, "sites": [["Sr", "24d", 0, 0.25, 0.25], ["Ti", "4a", 0, 0, 0], ["O", "8c", 0.25, 0.25, 0.25], ["O", "24e", 0.203, 0, 0]], "relaxed_in": "r²SCAN", "starting_structure": "a guess, made by putting other elements into a structure that a learned potential had relaxed, and scaling its cell"}, "ground_state": {"method": "r²SCAN", "program": "our DFT code", "energy_above_hull_meV_per_atom": 74, "magnetic_order": "none"}, "notes_on_the_results": {"notes": ["Aligned by the mean electrostatic potential, HSE06's valence-band top lies 0.73 eV below r²SCAN's, and its conduction-band bottom 0.30 eV above r²SCAN's, whose gap is 3.71 eV with the supercell's settings. Unless it is said below, a deep level stays put while those edges move, so its depth changes by that edge's shift.", "The formation energies and levels are from single points in our DFT code with r²SCAN, at the same k-point, on the structures that VASP relaxed: the perfect cell's and the defect's at charges of +1 and 0, and also as the trapped electron distorts it. The elements' energies are our DFT code's too, as the chemical potentials are. The structures, the spins, the orbitals that decide which states count and the relaxation that follows a capture are VASP's. So are r²SCAN's own gap and band edges above, and the energy by which the perfect crystal traps a carrier, which therefore compares only roughly with the energies here. Our DFT code holds the 4f electrons of Ho in the core too, with an f projector that was set by agreement with VASP.", "At the level (+1/0) the electron is localised on a single Ti (one with 6 O neighbours). Its energy is taken from the orbital that it fills, in the distorted cell with that orbital empty, since r²SCAN would spread it out, and moves with the conduction-band bottom from r²SCAN to HSE06. It isn't known whether the defect can turn negative, since no starting structure put a second electron into the first one's distortion.", "At a charge of +1, it has 6 O at 2.31 to 2.39 Å, where Sr had 6 O at 2.51 to 2.55 Å. At a charge of 0 the defect has the localised electron. 86% of its orbital is on one Ti. The Ti's 6 bonds to O, of 1.96 to 2.20 Å, lengthen by between 0.00 and 0.18 Å.", "These energies put the crystal 74 meV per atom above its competing phases of other formulas, so it is taken as level with them, which narrows the chemical potentials' range or fixes them.", "At a charge of 0 the defect can capture a hole from the valence-band top, which frees 3.63 eV. The atoms then move, by 1.8 amu^½ Å in mass-weighted distance, and give 1.18 eV to phonons, so the emission peaks at 2.45 eV. Of that relaxation, 0.45 eV is the correction for the cell's size, mostly for the ions' polarisation beyond it. The motion and its forces are only those within the cell. By the forces that set off that motion, the phonons' mean energy is 54 meV, and so the Huang–Rhys factor is 22. That makes the band 0.59 eV wide at half its height in the cold, and 0.67 eV at 300 K. The two states' parabolas cross 1.3 eV up, which is the classical barrier to capture without light. Any error in HSE06's gap passes into these energies. Stiff modes rule the phonons' mean energy, so the Huang–Rhys factor is a lower bound. This isn't the light of a transition within Ho's own d or f shells, which wasn't calculated. The hole is taken from its band's edge, though by this method it first traps itself in this crystal, by 0.67 eV, which would lower the zero-phonon line by as much. In our tests in GaN, this method's emission peaks were 0.15 to 0.9 eV too low.", "The 4f electrons of Ho are held in the core, so any band edge, level or trapping that they would bring is left out. At a charge of −1 the extra electrons spread widely from each of the search's usual starting structures that settled in PBEsol, whose conduction band lies too low. So four distorted starting structures were relaxed again at a k-point where that band lies 0.18 eV higher. None gave a settled structure with those electrons localised in the gap. A DX centre isn't ruled out.", "By this method an electron also traps itself in the perfect crystal, by 0.81 eV, so no more than the rest of its depth binds it to the defect.", "O₂ is taken as no richer than at 1000 K and 1 bar, and all else is at 0 K. With the Fermi level less than 3.58 eV above the valence-band top its energy is below zero, so it would form until it had pushed the Fermi level back. No growth is in equilibrium with so unstable a crystal. Its own atoms' chemical potentials are on average 0.07 eV higher than those that are used, and one element's may be many times that, which would shift the formation energies, but not the levels."]}, "run_times": {"this_property": ["Our DFT code, r²SCAN single point (15 atoms, 4×4×4 k-mesh): 6 s on 4 vCPUs (AMD EPYC).", "Our DFT code, HSE06 single point with band energies (15 atoms, 3×3×3 k-mesh, bands at 1 k-point): 20 s on 16 vCPUs (AMD EPYC).", "Our DFT code, r²SCAN single point with band energies (15 atoms, 4×4×4 k-mesh, bands at 4 k-points): 7 s on 4 vCPUs (AMD EPYC).", "Our DFT code, r²SCAN DFPT Γ-point phonons, permittivity and Born charges with their ground state (15 atoms, 4×4×4 k-mesh, further k-points of its own for the field's response): 46 s on 16 vCPUs (AMD EPYC).", "pydefect, finite-size charge corrections, 17 runs: 2 to 3 s each on 4 vCPUs (AMD EPYC), summing to 46 s.", "Our DFT code, r²SCAN single point, 3 runs (60 atoms, 1 k-point): from 11 s (charged cell) to 24 s (spin-polarised) on 16 vCPUs (Intel Xeon), summing to 48 s.", "Our DFT code, r²SCAN single point (60 atoms, 1 k-point): 22 s on 4 vCPUs (Intel Xeon).", "Our DFT code, r²SCAN single point with band energies (15 atoms, 4×4×4 k-mesh, bands at 14 k-points): 20 s on 4 vCPUs (Intel Xeon).", "Its runs, timed or not, include those on the perfect crystal, and any on an element, but not those behind its hull of competing phases."]}}